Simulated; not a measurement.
{"formula": "Rb2TlPaF8", "space_group": "I-4m2", "property": "Bader charges", "method": {"name": "r²SCAN, with Bader's analysis of the density", "program": "our DFT code", "known_error": "In our tests on over 100 crystals, our DFT code's and VASP's mean charges of an element differed by 0.01 e in the median, and by about 0.3 e at most, in perchlorates, where our DFT code's match a calculation with all the electrons."}, "notes": ["A Bader charge is not an oxidation state: in a salt it's usually smaller, and in an alloy it also counts how the atoms share the space.", "Our own script averages the atoms' charges, and gives any maximum of the density on a bond between two like atoms of a non-metal or metalloid to those atoms.", "The values leave out spin–orbit coupling.", "The remaining notes are on the crystal's structure and ground state.", "Few compounds of Pa have been made, so a missing competing phase is likelier than usual.", "Where empty 5f levels set the gap, that in r²SCAN can be far narrower than a hybrid functional's, and we haven't tested it against measurement.", "With spin–orbit coupling a gap in r²SCAN is usually too narrow, so it needn't be nearer the real one than the gap without."], "values": {"mean_charges_e": {"Rb": 0.92, "Tl": 0.91, "Pa": 3.28, "F": -0.75}, "mean_basin_volumes_Å3": {"Rb": 25.4, "Tl": 29.6, "Pa": 14.9, "F": 15.6}}, "structure": {"cell": {"a": 6.173, "c": 12.199}, "sites": [["Rb", "2a", 0, 0, 0], ["Rb", "2c", 0, 0.5, 0.25], ["Tl", "2b", 0, 0, 0.5], ["Pa", "2d", 0, 0.5, 0.75], ["F", "16j", 0.2073, 0.2927, 0.855]], "relaxed_in": "r²SCAN", "starting_structure": "a calculated one from the Alexandria database"}, "ground_state": {"method": "r²SCAN", "program": "our DFT code", "energy_above_hull_meV_per_atom": 5, "magnetic_order": "none"}, "notes_on_the_results": {"notes": ["The basins leave out 5% of the cell, where the density is under 0.001 electrons per bohr³."]}, "run_times": {"this_property": ["Our DFT code, r²SCAN single point with Bader charges (12 atoms, 200 k-points): 40 s on 4 vCPUs (Intel Xeon)."]}}